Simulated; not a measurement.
{"formula": "Ca2InSi", "space_group": "Amm2", "property": "optical response and colour of a metal", "method": {"name": "r²SCAN", "program": "dft", "known_error": "In our tests on 21 metals, its reflectance near 633 nm missed the measured one by 4 percentage points in the median, but by 19 to 28 in copper, TiN and AuAl₂, and in an earlier test by 38 in VN."}, "notes": ["The spectrum is that of independent particles, without local fields or spin–orbit coupling. The free electrons' damping isn't calculated, but taken as 0.1 eV. The transitions between bands are smeared by 0.1 eV, and their lifetimes, which would smooth peaks and dips, are left out.", "A reflectance is a flat surface's at normal incidence, and the colour is that of its mirror reflection in daylight. They and ε are means over polarisations. The film is free-standing and has that mean ε, and the sunlight is AM1.5G. The sphere is far smaller than the wavelength, and a value for a range is a mean over photon energy. The dip is the lowest clear local minimum from 390 to 750 nm, and its place is only rough.", "The lowest plasmon is taken as the first energy at which ε₁ rises through zero with an ε₂ under 2, or under 5 if that zero is sharp. The strongest peak of energy loss can lie far higher. Over 8 eV ε₁ often grazes zero, so the plasmon can be many eV wide, and another zero could have counted. Its energy hasn't been tested against measurement."], "structure": {"cell": {"a": 4.282, "b": 4.54, "c": 11.304}, "sites": [["Ca", "2a", 0, 0, 0], ["Ca", "2b", 0.5, 0, 0.2812], ["In", "2a", 0, 0, 0.7078], ["Si", "2b", 0.5, 0, 0.5617]], "relaxed_in": "r²SCAN", "starting_structure": "a calculated one from the Open Quantum Materials Database"}, "values": {"unscreened_plasma_energy_of_free_electrons_eV": 2.6, "least_unscreened_plasma_energy_over_polarisations_eV": 1.21, "polarisation_of_plasmon_and_onset": "along b", "lowest_plasmon_eV": 12.31, "interband_onset_eV": 0.4, "reflectance_percent": {"450 nm": 44, "550 nm": 44, "633 nm": 51, "650 nm": 50}, "permittivity_at_633_nm": {"ε1": 5.2, "ε2": 22}, "dip_in_reflectance": {"wavelength_nm": 520, "reflectance_percent": 42}, "interband_ε2": {"0.5 eV": 1.8, "0.75 eV": 3.5, "1 eV": 8.8, "1.25 eV": 7.8, "1.5 eV": 12, "2 eV": 20, "3 eV": 13, "5 eV": 6.2}, "colour_CIELAB": {"L*": 73, "a*": 5, "b*": 2, "C*": 6}, "sunlight_absorbed_by_an_opaque_piece_percent": 54, "daylight_through_a_10_nm_film_percent": 29, "width_of_hyperbolic_range_eV": 0.51, "absorption_of_a_small_sphere_in_water_um2_per_um3": {"400 to 700 nm": 16, "700 to 1350 nm": 5.3}, "mean_interband_ε2_from_800_to_2500_nm": 7.0}, "ground_state": {"method": "r²SCAN", "program": "dft", "energy_above_hull_meV_per_atom": 43, "magnetic_order": "none"}, "notes_on_the_results": {"notes": ["The free electrons' plasma energy is 2.60 eV (1.6 along a, 4.0 along b and 1.2 along c). The plasmon is given for light polarised along b, where the crystal conducts best. That polarisation's ε₁ first rises through zero at 1.26 eV, but with an ε₂ of 6.1 that is too damped to count as a plasmon. The lowest zero that is sharp, or has little loss, is the plasmon at 12.31 eV.", "Up to 8 eV, the mean ε₂ of the transitions between bands has a local peak of 22 at 1.9 eV. For light polarised along b, the ε₂ of the transitions between bands first reaches 1 at 0.40 eV. A clear window, in which it stays under 1 just above the plasmon, is looked for only where the plasmon lies under 5 eV.", "At 633 nm, by axis, ε is 1.0 + 34i along a, 0.67 + 10i along b and 14 + 21i along c. Depending on the polarisation, it reflects 61% along a, 42% along b and 49% along c, a contrast of 20 points by the unrounded values.", "The absorption of a small sphere of it in water has no strong, clear peak between 0.5 and 5 eV, but rises to 73 μm² per μm³ by 5 eV. The sphere's plasmon needs ε₁ near −3.5 and a small ε₂.", "From 0.33 eV to 0.84 eV the crystal is hyperbolic: ε₁ is negative for one polarisation and positive for another, and in both larger in size than ε₂. The loss matters least at 0.47 eV, where ε is 13 + 2.6i along a, −57 + 17i along b and 11 + 4.6i along c. Its lower end is set by the positive ε₁, and just beyond it ε is 5.5 + 5.8i along c. Its upper end is set by the negative ε₁, and just beyond it ε is −7.7 + 7.8i along b."]}, "run_times": {"this_property": ["r²SCAN single point with independent-particle optics (4 atoms, 576 k-points, 288-point k-mesh for the optics, 60 bands, k·p interpolation between the k-points): 89 s on 4 vCPUs (Intel Xeon)."]}}